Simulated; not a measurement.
{"formula": "C12H12Br3N2Sb", "space_group": "P-1", "property": "surface energy and band edges", "of": {"face": "(-1 1 1)", "termination": "Br (out of SbNHBr), with 2 H (out of CH2) at 0.94 Å, H (out of CH3) at 1.19 Å, CH2 (out of CH3) at 1.50 Å, C (out of CH2) at 1.68 Å, C3Br at 2.03 Å, C at 2.17 Å, H at 2.31 Å, N at 2.45 Å, SbNH (out of SbNHBr) at 2.63 Å and C3Br at 2.93 Å beneath it as cut"}, "method": {"name": "r²SCAN+rVV10 on a slab", "program": "dft"}, "notes": ["The cut isn't flat, but goes round some atoms.", "The cut breaks only long contacts, 3.9 H–Br (2.87 to 2.94 Å) per nm², for the two new faces together.", "The slab is bare and stoichiometric. A learned potential (PET-OMat) chose its cut and starting positions, from which r²SCAN+rVV10 relaxed it.", "The values leave out spin–orbit coupling.", "The remaining notes are on the crystal's structure and ground state.", "The gap in r²SCAN+rVV10 is typically 20 to 30% too narrow, by our tests."], "caution": "Some of these results are doubtful; see the notes after them.", "structure": {"cell": {"a": 8.821, "b": 9.443, "c": 10.372, "alpha": 68.94, "beta": 70.04, "gamma": 79.62}, "sites": [["N", "2i", 0.1111, 0.1257, 0.2132], ["N", "2i", 0.2481, 0.243, 0.7341], ["H", "2i", 0.0328, 0.6894, 0.8691], ["H", "2i", 0.1014, 0.4294, 0.6594], ["H", "2i", 0.149, 0.5018, 0.1026], ["H", "2i", 0.2652, 0.9538, 0.2973], ["H", "2i", 0.2889, 0.6183, 0.6212], ["H", "2i", 0.2915, 0.491, 0.3693], ["H", "2i", 0.4062, 0.0694, 0.8105], ["H", "2i", 0.4134, 0.5498, 0.1039], ["H", "2i", 0.392, 0.7562, 0.2226], ["H", "2i", 0.4351, 0.3349, 0.3998], ["H", "2i", 0.4603, 0.1287, 0.2729], ["H", "2i", 0.4412, 0.6055, 0.8678], ["C", "2i", 0.0785, 0.2759, 0.1601], ["C", "2i", 0.18, 0.3809, 0.1444], ["C", "2i", 0.2148, 0.3932, 0.6847], ["C", "2i", 0.2463, 0.0758, 0.2515], ["C", "2i", 0.3213, 0.33, 0.1845], ["C", "2i", 0.3203, 0.4976, 0.663], ["C", "2i", 0.3536, 0.1737, 0.2382], ["C", "2i", 0.3865, 0.1919, 0.7673], ["C", "2i", 0.4149, 0.4475, 0.3253], ["C", "2i", 0.4342, 0.436, 0.1758], ["C", "2i", 0.4669, 0.4459, 0.693], ["C", "2i", 0.4977, 0.2891, 0.7485], ["Sb", "2i", 0.0655, 0.051, 0.7736], ["Br", "2i", 0.0252, 0.7514, 0.4424], ["Br", "2i", 0.203, 0.8176, 0.021], ["Br", "2i", 0.2965, 0.9269, 0.6016]], "relaxed_in": "r²SCAN+rVV10", "starting_structure": "a measured one from the Crystallography Open Database", "slab": {"atoms": 180, "thickness_A": 14.8, "surface_cell": {"a": 11.24, "b": 14.04, "gamma": 76.2}}}, "values": {"surface_energy_J_per_m2": null, "ionisation_energy_eV": null, "electron_affinity_eV": null}, "ground_state": {"method": "r²SCAN+rVV10", "program": "dft", "energy_above_hull_meV_per_atom": 186, "magnetic_order": "none"}, "notes_on_the_results": {"notes": ["More than 3.5 Å below the face, neighbouring atoms move 0.6 Å against each other as the slab relaxes, so it may no longer be a piece of this crystal. So its figures are unreliable, and none is given as a value."], "on_the_method": {"known_error": "None applies, since it gives no value."}}, "run_times": {"this_property": ["The learned potential PET-OMat, first guess at the structure, which DFT may not use (60 atoms): 27 s on 4 vCPUs (Intel Xeon).", "The learned potential PET-OMat, screening and relaxations of candidate slabs, 6 runs: from 10 s (at most 128 atoms) to 14 min (at most 200 atoms, 5 faces) on 16 vCPUs, summing to 44 min.", "r²SCAN+rVV10 relaxation in a fixed cell, 9 runs (4 k-points, cell with vacuum): from 41 s (120 atoms, 10 steps) to 7.1 min (300 atoms, 16 steps) on 16 vCPUs, summing to 31 min.", "r²SCAN+rVV10 single point, 15 runs: from 8 s (60 atoms, 20 k-points) to 4.1 min (300 atoms, 4 k-points, cell with vacuum) on 16 vCPUs, summing to 15 min.", "r²SCAN+rVV10 single point with band energies, 5 runs: from 7 s (60 atoms, 12 k-points, bands at 1 k-point) to 6.2 min (300 atoms, 4 k-points, bands at 14 k-points, cell with vacuum) on 16 vCPUs, summing to 14 min.", "HSE06 single point with band energies (60 atoms, 12 k-points, bands at 1 k-point): 36 s on 32 vCPUs (Intel Xeon).", "HSE06 single point, 3 runs (cell with vacuum): from 91 s (120 atoms, 4 k-points) to 11 min (180 atoms, 2 k-points) on 16 vCPUs, summing to 14 min.", "Together these used 32 vCPU-hours.", "These runs were for 5 cuts of its faces together."]}}